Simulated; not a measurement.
{"series": "recombinative desorption, as the reaction changes (crystal: InAs; face: (001)-β2(2×4); cover of the other sites: none; site: a threefold atom at the trench's edge and the dimer atom that it bears)", "what_changes": "the reaction", "about": "These values are gathered from the members' own records, and the series may have further members that aren't given here. A pair of members is compared in the methods that have both. The methods disagree on it if two put it in opposite orders, each by more than any stated margin, and it's otherwise too close to tell if one is within that margin. Signs are counted likewise. A percentage is null where the mean size is within the margin. Agreement between methods doesn't show that they're right.", "quantities": [{"quantity": "the barrier from the lowest earlier minimum on the surface to the saddle, in eV", "methods_and_checks": ["Plane-wave PAW DFT on slabs in the DFT code, with no zero-point terms. A learned potential proposed the structures, r²SCAN+rVV10 converged them, and any other method is a single point on those. This sort of step missed our check against measurements. Against 6 measured barriers to the desorption of H₂ from Si, Ge and diamond, and of HCl and HBr from Ge, with zero-point terms added and the lowest of our mechanisms for each, r²SCAN+rVV10 was off by 0.33 eV on average (15% of their mean size), and too high in 4. On the same structures the error was 0.34 eV (15%) in HSE06-D3(BJ), 0.43 eV (19%) in rev-vdW-DF2, 0.49 eV (21%) in RPBE. Of 8 differences over 0.3 eV between those cases, r²SCAN+rVV10 had the right sign in 8, and was off by 0.63 eV (39%) on average. Most of the references rest on desorption peaks with an assumed prefactor, and are uncertain by about 15%. The largest misses, on diamond, are each for one mechanism. RPBE has no dispersion term, so can put a state that dispersion binds, as it does a large adsorbed molecule, far too high. The methods' agreement is therefore also counted without it."], "members": [{"member": "CH₃* + H* → CH₄(g), at a threefold atom at the trench's edge and the dimer atom that it bears (In–CH₃ and As–H)", "note": "Its own record lists a doubt.", "r²SCAN+rVV10": 1.63, "HSE06-D3(BJ)": 1.74, "rev-vdW-DF2": 1.53, "RPBE": 1.57}, {"member": "Cl* + H* → HCl(g), at a threefold atom at the trench's edge and the dimer atom that it bears (In–Cl and As–H)", "r²SCAN+rVV10": 1.08, "HSE06-D3(BJ)": 1.17, "rev-vdW-DF2": 0.95, "RPBE": 0.96}, {"member": "C₂H₅* + H* → C₂H₆(g), at a threefold atom at the trench's edge and the dimer atom that it bears (In–C₂H₅ and As–H)", "note": "Its own record lists a doubt.", "r²SCAN+rVV10": 1.58, "HSE06-D3(BJ)": 1.69, "rev-vdW-DF2": 1.49, "RPBE": 1.57}, {"member": "H* + H* → H₂(g), at a threefold atom at the trench's edge and the dimer atom that it bears (In–H and As–H)", "r²SCAN+rVV10": 1.47, "HSE06-D3(BJ)": 1.57, "rev-vdW-DF2": 1.35, "RPBE": 1.38}], "agreement": {"margin": 0.03, "all methods but RPBE": {"on_each_member's_sign": {"agree": 4, "disagree": 0}, "on_each_pair's_order": {"agree": 6, "disagree": 0}}, "all methods": {"on_each_member's_sign": {"agree": 4, "disagree": 0}, "on_each_pair's_order": {"agree": 5, "disagree": 0, "too_close_to_tell": 1}}, "HSE06-D3(BJ) against r²SCAN+rVV10": {"on_each_member's_sign": {"agree": 4, "disagree": 0}, "on_each_pair's_order": {"agree": 6, "disagree": 0}, "mean_difference": 0.102, "mean_absolute_difference_as_percent_of_the_mean_size": 7.1, "mean_absolute_difference_in_changes_between_members_as_percent_of_their_mean_size": 4.0}, "rev-vdW-DF2 against r²SCAN+rVV10": {"on_each_member's_sign": {"agree": 4, "disagree": 0}, "on_each_pair's_order": {"agree": 6, "disagree": 0}, "mean_difference": -0.11, "mean_absolute_difference_as_percent_of_the_mean_size": 7.6, "mean_absolute_difference_in_changes_between_members_as_percent_of_their_mean_size": 8.0}, "RPBE against r²SCAN+rVV10": {"on_each_member's_sign": {"agree": 4, "disagree": 0}, "on_each_pair's_order": {"agree": 5, "disagree": 0, "too_close_to_tell": 1}, "mean_difference": -0.07, "mean_absolute_difference_as_percent_of_the_mean_size": 4.9, "mean_absolute_difference_in_changes_between_members_as_percent_of_their_mean_size": 20.5}}}, {"quantity": "the largest rise on the whole way from the reactants to the products, any desorption included, in eV", "methods_and_checks": ["Plane-wave PAW DFT on slabs in the DFT code, with no zero-point terms. A learned potential proposed the structures, r²SCAN+rVV10 converged them, and any other method is a single point on those. This sort of step missed our check against measurements. Against 6 measured barriers to the desorption of H₂ from Si, Ge and diamond, and of HCl and HBr from Ge, with zero-point terms added and the lowest of our mechanisms for each, r²SCAN+rVV10 was off by 0.33 eV on average (15% of their mean size), and too high in 4. On the same structures the error was 0.34 eV (15%) in HSE06-D3(BJ), 0.43 eV (19%) in rev-vdW-DF2, 0.49 eV (21%) in RPBE. Of 8 differences over 0.3 eV between those cases, r²SCAN+rVV10 had the right sign in 8, and was off by 0.63 eV (39%) on average. Most of the references rest on desorption peaks with an assumed prefactor, and are uncertain by about 15%. The largest misses, on diamond, are each for one mechanism. RPBE has no dispersion term, so can put a state that dispersion binds, as it does a large adsorbed molecule, far too high. The methods' agreement is therefore also counted without it."], "members": [{"member": "CH₃* + H* → CH₄(g), at a threefold atom at the trench's edge and the dimer atom that it bears (In–CH₃ and As–H)", "note": "Its own record lists a doubt.", "r²SCAN+rVV10": 1.63, "HSE06-D3(BJ)": 1.74, "rev-vdW-DF2": 1.53, "RPBE": 1.57}, {"member": "Cl* + H* → HCl(g), at a threefold atom at the trench's edge and the dimer atom that it bears (In–Cl and As–H)", "r²SCAN+rVV10": 1.29, "HSE06-D3(BJ)": 1.34, "rev-vdW-DF2": 1.05, "RPBE": 0.96}, {"member": "C₂H₅* + H* → C₂H₆(g), at a threefold atom at the trench's edge and the dimer atom that it bears (In–C₂H₅ and As–H)", "note": "Its own record lists a doubt.", "r²SCAN+rVV10": 1.58, "HSE06-D3(BJ)": 1.69, "rev-vdW-DF2": 1.49, "RPBE": 1.57}, {"member": "H* + H* → H₂(g), at a threefold atom at the trench's edge and the dimer atom that it bears (In–H and As–H)", "r²SCAN+rVV10": 1.47, "HSE06-D3(BJ)": 1.57, "rev-vdW-DF2": 1.35, "RPBE": 1.38}], "agreement": {"margin": 0.03, "all methods but RPBE": {"on_each_member's_sign": {"agree": 4, "disagree": 0}, "on_each_pair's_order": {"agree": 6, "disagree": 0}}, "all methods": {"on_each_member's_sign": {"agree": 4, "disagree": 0}, "on_each_pair's_order": {"agree": 5, "disagree": 0, "too_close_to_tell": 1}}, "HSE06-D3(BJ) against r²SCAN+rVV10": {"on_each_member's_sign": {"agree": 4, "disagree": 0}, "on_each_pair's_order": {"agree": 6, "disagree": 0}, "mean_difference": 0.0925, "mean_absolute_difference_as_percent_of_the_mean_size": 6.2, "mean_absolute_difference_in_changes_between_members_as_percent_of_their_mean_size": 16.8}, "rev-vdW-DF2 against r²SCAN+rVV10": {"on_each_member's_sign": {"agree": 4, "disagree": 0}, "on_each_pair's_order": {"agree": 6, "disagree": 0}, "mean_difference": -0.137, "mean_absolute_difference_as_percent_of_the_mean_size": 9.2, "mean_absolute_difference_in_changes_between_members_as_percent_of_their_mean_size": 41.6}, "RPBE against r²SCAN+rVV10": {"on_each_member's_sign": {"agree": 4, "disagree": 0}, "on_each_pair's_order": {"agree": 5, "disagree": 0, "too_close_to_tell": 1}, "mean_difference": -0.122, "mean_absolute_difference_as_percent_of_the_mean_size": 8.2, "mean_absolute_difference_in_changes_between_members_as_percent_of_their_mean_size": 87.6}}}, {"quantity": "the reaction energy, in eV", "methods_and_checks": ["Plane-wave PAW DFT on slabs in the DFT code, with no zero-point terms. A learned potential proposed the structures, r²SCAN+rVV10 converged them, and any other method is a single point on those. This sort of step missed our check against measurements. Against 6 measured barriers to the desorption of H₂ from Si, Ge and diamond, and of HCl and HBr from Ge, with zero-point terms added and the lowest of our mechanisms for each, r²SCAN+rVV10 was off by 0.33 eV on average (15% of their mean size), and too high in 4. On the same structures the error was 0.34 eV (15%) in HSE06-D3(BJ), 0.43 eV (19%) in rev-vdW-DF2, 0.49 eV (21%) in RPBE. Of 8 differences over 0.3 eV between those cases, r²SCAN+rVV10 had the right sign in 8, and was off by 0.63 eV (39%) on average. Most of the references rest on desorption peaks with an assumed prefactor, and are uncertain by about 15%. The largest misses, on diamond, are each for one mechanism. RPBE has no dispersion term, so can put a state that dispersion binds, as it does a large adsorbed molecule, far too high. The methods' agreement is therefore also counted without it."], "members": [{"member": "CH₃* + H* → CH₄(g), at a threefold atom at the trench's edge and the dimer atom that it bears (In–CH₃ and As–H)", "note": "Its own record lists a doubt.", "r²SCAN+rVV10": -0.33, "HSE06-D3(BJ)": -0.24, "rev-vdW-DF2": -0.49, "RPBE": -0.79}, {"member": "Cl* + H* → HCl(g), at a threefold atom at the trench's edge and the dimer atom that it bears (In–Cl and As–H)", "r²SCAN+rVV10": 1.29, "HSE06-D3(BJ)": 1.34, "rev-vdW-DF2": 1.05, "RPBE": 0.76}, {"member": "C₂H₅* + H* → C₂H₆(g), at a threefold atom at the trench's edge and the dimer atom that it bears (In–C₂H₅ and As–H)", "note": "Its own record lists a doubt.", "r²SCAN+rVV10": -0.29, "HSE06-D3(BJ)": -0.19, "rev-vdW-DF2": -0.44, "RPBE": -0.87}, {"member": "H* + H* → H₂(g), at a threefold atom at the trench's edge and the dimer atom that it bears (In–H and As–H)", "r²SCAN+rVV10": 0.04, "HSE06-D3(BJ)": 0.13, "rev-vdW-DF2": -0.16, "RPBE": -0.29}], "agreement": {"margin": 0.03, "all methods but RPBE": {"on_each_member's_sign": {"agree": 3, "disagree": 1}, "on_each_pair's_order": {"agree": 6, "disagree": 0}}, "all methods": {"on_each_member's_sign": {"agree": 3, "disagree": 1}, "on_each_pair's_order": {"agree": 5, "disagree": 1}}, "HSE06-D3(BJ) against r²SCAN+rVV10": {"on_each_member's_sign": {"agree": 4, "disagree": 0}, "on_each_pair's_order": {"agree": 6, "disagree": 0}, "mean_difference": 0.0825, "mean_absolute_difference_as_percent_of_the_mean_size": 16.9, "mean_absolute_difference_in_changes_between_members_as_percent_of_their_mean_size": 2.9}, "rev-vdW-DF2 against r²SCAN+rVV10": {"on_each_member's_sign": {"agree": 3, "disagree": 1}, "on_each_pair's_order": {"agree": 6, "disagree": 0}, "mean_difference": -0.188, "mean_absolute_difference_as_percent_of_the_mean_size": 38.5, "mean_absolute_difference_in_changes_between_members_as_percent_of_their_mean_size": 6.0}, "RPBE against r²SCAN+rVV10": {"on_each_member's_sign": {"agree": 3, "disagree": 1}, "on_each_pair's_order": {"agree": 5, "disagree": 1}, "mean_difference": -0.475, "mean_absolute_difference_as_percent_of_the_mean_size": 97.4, "mean_absolute_difference_in_changes_between_members_as_percent_of_their_mean_size": 15.8}}}]}